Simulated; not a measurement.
{"material": "Im-3m Nb(111) on P6/mmm YSi₂(11-20)", "family": "joints between two conductors", "design": {"substrate": "YSi2 P6/mmm", "film": "Nb", "fit": 1}, "method": "One abrupt interface between two stoichiometric slabs in vacuum, at 0 K, with the film strained to the substrate. Indices are on the axes of each space group's standard setting. Each crystal was relaxed beforehand in r²SCAN+rVV10 in VASP. The learned potential PET-MAD ranked its faces and endings, and with D3 chose the arrangement, and but for magnetic metals and some other magnets set the film's thinning and inner displacements and each slab's far face, which DFT holds as they are. r²SCAN+rVV10 in our DFT code (PAW, 480 eV, dipole correction) relaxed up to 6 Å on each side of the interface, and the same atoms of each slab alone, for up to three pairs of endings. The values are those of the pair with the highest work of separation less the cost of its two cuts, which is the potential's less what the bare slabs gain in DFT.", "check_against_measurements": {"summary": "The works were compared with published values for 30 pairs. The 6 pairs of solid elements, whose values rest on estimated surface energies, were 0.27 J/m² off (root mean square), but the 24 of a metal on a carbide, nitride or boride, mostly measured as liquid drops and then raised by 28% (the median by which the solid metals' calculated surface energies exceed their liquids' measured surface tensions), were 1.3 J/m² too high on average, and their differences hardly beat predicting none (1.15 against 1.26 J/m²). The work functions of 41 faces, nearly all of elements, were 0.31 eV off, and 0.11 eV too low on average. Works between other compounds, and the distance, are unchecked. About a fifth of the library was added after this comparison: most of its magnets, ordered alloys and semimetals, every crystal of over 24 atoms, and those with Pr, Nd or a noble gas.", "properties": {"work of separation": {"bar": "missed, with an error in a change of 1.18 J/m², against a bar of 0.45 and 1.44 for predicting no change", "least_change_taken_as_resolved": "1.45 J/m²"}, "contact potential": {"bar": "missed, with an error in a change of 0.41 eV, against a bar of 0.30 and 0.82 for predicting no change", "least_change_taken_as_resolved": "0.45 eV"}}}, "warnings": ["Nothing tests how far the two crystals would react in time, or whether this interface could be grown. Other faces, endings or oxygen contents can give very different values."], "substrate": {"formula": "YSi2", "space_group": "P6/mmm", "lattice_lengths_A": [4.067, 4.067, 3.975], "face": "(11-20)", "cells_in_the_ending": 1, "outer_planes_before_relaxing": "YSi₂, YSi₂ at 2.0 Å", "on_the_relaxed_bare_face": "each element's outermost atom lies at a depth of 0.0 Å for Si and 0.3 Å for Y", "bare_work_function_eV": 3.81}, "film": {"formula": "Nb", "space_group": "Im-3m", "lattice_lengths_A": [3.294, 3.294, 3.294], "face": "(111)", "cells_in_the_ending": 1, "outer_planes_before_relaxing": "Nb, Nb at 1.0 Å, Nb at 1.9 Å, Nb at 2.9 Å", "note": "The lattice lengths are the unstrained crystal's, and the bare levels the strained film's.", "bare_work_function_eV": 3.93}, "fit": "3 cells of Nb(111) on 2 of YSi₂(11-20), with [11-2] along [0001], in 56.0 Å² and 75 atoms; the film is strained by +0.8% and −1.5% in the plane and +0.8% along its normal", "values": {"work_of_separation_J_per_m2": 3.03, "shortest_distance_across_A": 2.64, "contact_potential_eV": 0.12}, "standard_errors": {}, "definitions": {"work_of_separation_J_per_m2": "The energy to part the interface into two relaxed slabs, with the film still strained.", "shortest_distance_across_A": "The shortest distance between an atom of the substrate and one of the film.", "contact_potential_eV": "The film's work function less the substrate's, on the bare faces that join."}, "search": ["the learned potential PET-MAD, with D3's dispersion, relaxed 32 placings, and has a work of separation of 3.38 J/m² for this one", "YSi₂ ends, before relaxing and in one cell of its face, in YSi₂, YSi₂ at 2.0 Å"], "other_endings": [], "bonding": "shortest distance across 2.64 Å (Nb–Si, the film's atom first); contacts within 1.17 times their covalent radii and 0.7 Å of both atoms' shortest: Nb–Si 21.4 per nm² at 2.64–2.77 Å, Nb–Y 5.4 per nm² at 2.77–3.35 Å", "structure": {"cell_A": [[-7.951, 0.0, 0.0], [-3.975, -7.044, 0.0], [0.0, 0.0, 36.0]], "symbols": "Y Si Si Y Si Si Y Si Si Y Si Si Y Si Si Y Si Si Y Si Si Y Si Si Y Si Si Y Si Si Y Si Si Y Si Si Nb Nb Nb Nb Nb Nb Nb Nb Nb Nb Nb Nb Nb Nb Nb Nb Nb Nb Nb Nb Nb Nb Nb Nb Nb Nb Nb Nb Nb Nb Nb Nb Nb Nb Nb Nb Nb Nb Nb", "substrate_atoms": 36, "positions_from_the_learned_potential_A": [[-7.96, -3.51, 6.83], [-5.96, -5.81, 6.56], [-5.97, -1.22, 6.56], [-7.95, -7.04, 8.61], [-5.97, -2.31, 8.64], [-5.97, -4.72, 8.64], [-7.95, -3.52, 10.67], [-5.96, -5.88, 10.66], [-5.96, -1.16, 10.66], [-3.98, -0.02, 12.67], [-5.98, -2.36, 12.66], [-5.97, -4.69, 12.67], [-7.94, -3.52, 14.75], [-6.02, -5.81, 14.7], [-6.02, -1.24, 14.7], [-3.99, -0.2, 16.41], [-5.89, -2.29, 17.0], [-5.9, -4.76, 16.99], [-3.98, -3.51, 6.83], [-9.94, -5.81, 6.56], [-1.99, -1.22, 6.56], [-3.98, -7.04, 8.61], [-1.99, -2.31, 8.64], [-9.94, -4.72, 8.64], [-3.98, -3.52, 10.67], [-9.94, -5.88, 10.66], [-1.98, -1.16, 10.66], [-3.98, -7.02, 12.67], [-1.98, -2.36, 12.67], [-9.92, -4.68, 12.67], [-4.0, -3.52, 14.73], [-9.9, -5.84, 14.69], [-1.96, -1.2, 14.68], [-3.99, -6.85, 16.41], [-1.77, -2.29, 16.92], [-9.71, -4.76, 16.94], [-3.67, -3.52, 29.44], [-8.97, -3.53, 28.74], [-2.36, -1.17, 27.92], [-3.69, -3.52, 26.86], [-8.99, -3.52, 25.94], [-2.37, -1.17, 24.97], [-3.7, -3.52, 24.03], [-9.05, -3.52, 23.06], [-2.42, -1.2, 22.08], [-3.75, -3.53, 21.09], [-9.15, -3.53, 20.13], [-2.46, -1.14, 19.19], [-3.8, -3.53, 18.09], [-7.65, -1.17, 29.44], [-5.0, -1.18, 28.74], [-10.31, -5.87, 27.92], [-7.66, -1.17, 26.86], [-5.01, -1.17, 25.94], [-10.32, -5.87, 24.97], [-7.68, -1.17, 24.03], [-5.03, -1.18, 23.06], [-10.37, -5.85, 22.08], [-7.7, -1.18, 21.23], [-5.01, -1.19, 20.05], [-10.41, -5.92, 19.19], [-7.76, -1.4, 18.63], [-7.65, -5.87, 29.44], [-5.0, -5.87, 28.74], [-6.33, -3.52, 27.92], [-7.66, -5.87, 26.86], [-5.01, -5.87, 25.94], [-6.35, -3.52, 24.97], [-7.68, -5.87, 24.03], [-5.03, -5.87, 23.06], [-6.35, -3.53, 22.15], [-7.7, -5.87, 21.24], [-5.01, -5.87, 20.06], [-6.36, -3.53, 19.35], [-7.75, -5.66, 18.65]], "relaxed_positions_A": [[-7.96, -3.51, 6.83], [-5.96, -5.81, 6.56], [-5.97, -1.22, 6.56], [-7.95, -7.04, 8.61], [-5.97, -2.31, 8.64], [-5.97, -4.72, 8.64], [-7.95, -3.52, 10.67], [-5.96, -5.88, 10.66], [-5.96, -1.16, 10.66], [-3.98, 0.0, 12.63], [-5.96, -2.35, 12.67], [-5.98, -4.68, 12.67], [-7.92, -3.52, 14.74], [-6.02, -5.82, 14.69], [-6.02, -1.23, 14.7], [-3.98, -0.18, 16.38], [-5.87, -2.29, 16.97], [-5.86, -4.77, 17.0], [-3.98, -3.51, 6.83], [-9.94, -5.81, 6.56], [-1.99, -1.22, 6.56], [-3.98, -7.04, 8.61], [-1.99, -2.31, 8.64], [-9.94, -4.72, 8.64], [-3.98, -3.52, 10.67], [-9.94, -5.88, 10.66], [-1.98, -1.16, 10.66], [-3.98, -7.04, 12.64], [-1.97, -2.36, 12.67], [-9.93, -4.68, 12.68], [-4.0, -3.52, 14.68], [-9.9, -5.85, 14.68], [-1.98, -1.22, 14.68], [-4.0, -6.87, 16.37], [-1.78, -2.31, 16.93], [-9.73, -4.77, 16.92], [-3.71, -3.51, 29.44], [-9.01, -3.51, 28.74], [-2.39, -1.16, 27.92], [-3.72, -3.51, 26.86], [-9.03, -3.51, 25.94], [-2.41, -1.16, 24.97], [-3.74, -3.51, 24.03], [-9.06, -3.53, 23.08], [-2.43, -1.19, 22.12], [-3.75, -3.55, 21.1], [-9.15, -3.52, 20.13], [-2.47, -1.12, 19.21], [-3.79, -3.53, 18.13], [-7.68, -1.16, 29.44], [-5.04, -1.17, 28.74], [-10.34, -5.86, 27.92], [-7.7, -1.16, 26.86], [-5.05, -1.16, 25.94], [-10.36, -5.86, 24.97], [-7.72, -1.16, 24.03], [-5.05, -1.18, 23.08], [-10.4, -5.85, 22.11], [-7.7, -1.19, 21.23], [-5.01, -1.17, 20.08], [-10.42, -5.93, 19.22], [-7.76, -1.41, 18.63], [-7.68, -5.85, 29.44], [-5.04, -5.86, 28.74], [-6.37, -3.51, 27.92], [-7.7, -5.86, 26.86], [-5.05, -5.86, 25.94], [-6.38, -3.51, 24.97], [-7.72, -5.86, 24.03], [-5.05, -5.87, 23.08], [-6.37, -3.52, 22.15], [-7.72, -5.87, 21.24], [-5.04, -5.9, 20.11], [-6.36, -3.52, 19.33], [-7.76, -5.65, 18.66]], "largest_force_eV_per_A": 0.016}, "run_times": ["structure search with the learned potential PET-MAD and D3 (75 atoms): 187 s on 16 vCPUs (AMD EPYC).", "r²SCAN+rVV10 relaxation of a slab in our DFT code, 3 runs (36 to 75 atoms): 26 to 79 s each on 16 vCPUs (AMD EPYC, Intel Xeon).", "r²SCAN+rVV10 single point of a slab in our DFT code, 3 runs (36 to 75 atoms): 27 to 262 s each on 16 vCPUs (AMD EPYC, Intel Xeon)."]}